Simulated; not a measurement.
{"material": "amorphous SiO₂/largely crystalline HfO₂ with an oxide layer of 75% In and 25% Ge", "family": "dipole layers between amorphous silica and largely crystalline hafnia", "design": {"dopant": "Ge", "codopant": "In", "share": 75}, "added_cations_1e14_per_cm2": {"Ge": 1.81, "In": 5.44}, "method": "Learned potentials made this structure. NEP89 quenched the two films, and PET-MAD relaxed them, and then, with every mass set to 25 u, melted the middle of the stack at 5000 K, held it at 3200 K for 4.5 ps, cooled it to 1400 K in 9 ps and then to 100 K, and relaxed it. r²SCAN at 500 eV (PAW, Γ point, dipole correction) then relaxed it for up to 12 steps, towards 0.12 eV/Å. Atoms tagged 0 stayed where the potentials put them, and those tagged 2 moved as one body. The undoped stacks' and crystalline oxides' values were calculated beforehand in the DFT code, with the same PAW files. A threshold shift is the vacuum step of a blank, which is the same stack with a layer of HfO₂, less this stack's.", "check_against_measurements": "This method missed its check: for six elements, differences between mean shifts were 0.32 V off, where 0.25 was allowed and predicting no change gives 0.44. That supports a large change's direction, and not its size. The other quantities are unchecked. No measured shift was compared for Ge. No measured shift was compared for In.", "limits": "There is no silicon channel, gate metal or fixed charge, and the layer was put at the interface by hand. The potentials have no explicit long-range electrostatics. PET-MAD's energies favour large dipoles more than r²SCAN's do, so it probably exaggerates differences between layers. The slab's free faces can set its gap. The melt's height is fixed by an assumed volume for each oxide, which the added thickness mostly repeats.", "note": "This is one small glass. Its step scatters from glass to glass by 0.6 to 1.2 V, depending on the layer, so only the mean of many is a prediction. A state's shares are as the DFT code divides it among the atoms, and another division would give other shares.", "zero_of_the_shifts": "The blank only adds HfO₂ to HfO₂, which should shift nothing, yet its vacuum step lies 0.26 ± 0.05 V from that of the stack with no layer, for an unknown cause. So the zero of these shifts is unsure by about that much, and those from the blank were mostly more negative than the measured ones. This layer's mean shift is negative from the blank and positive from the stack with no layer, so the calculation doesn't show which way it moves a threshold.", "threshold_shift_of_all_cells_V": {"mean": -0.143, "standard_error": 0.076, "cells": 127, "mean_from_the_stack_with_no_layer": 0.118}, "r2SCAN": {"vacuum_step_hafnia_less_silica_eV": -1.736, "slab_gap_eV": 3.48, "highest_filled_state_shares": {"Si": 0.0, "O": 0.95, "Hf": 0.03, "In": 0.01, "Ge": 0.0}, "lowest_empty_state_shares": {"Si": 0.01, "O": 0.57, "Hf": 0.07, "In": 0.33, "Ge": 0.02}, "threshold_shift_V": 0.209, "largest_force_left_eV_per_angstrom": 0.108, "dopants": {"Ge": {"effective_coordination_number": 3.96, "oxygen_bond_angstrom": 1.75, "share_of_its_oxygens_on_Si": 0.29, "share_of_its_oxygens_on_Hf": 0.43}, "In": {"effective_coordination_number": 4.78, "oxygen_bond_angstrom": 2.115, "share_of_its_oxygens_on_Si": 0.17, "share_of_its_oxygens_on_Hf": 0.83}}, "Si_O_Si_bridges": 44, "oxygens_on_one_Si": 8, "O_O_bonds": 0}, "structure_from_the_learned_potentials": {"cell_angstrom": [10.5, 10.5, 29.0], "elements": "Si Si O O Si O Si O Si Si O O O O O O Si O O Si O O Si O O O O O Si O O O O Si O O Si Si O O Si O Si Si O O Si Si O O O O O O Si O O O O O O O Si O O Si O Si Si O O Si O O O Hf Hf O Hf Hf O Hf Hf O O O O O O Hf O O O O O O O O O Hf Hf O O O Hf Hf O O O Hf O O O O Hf O Hf O O Hf Hf O Hf Hf Hf Hf O O O O O Hf O Hf O O O O O Hf O O O Hf O O In In In O O In In O O O O Ge O O Ge O O O In", "tags": "101011110001111000100001101100000001100111100011101010011100011000010001112212221112122122111221222121121112122221211122121121211122221121211122111111111111111111111", "positions_angstrom": [[9.982, 5.096, 10.823], [3.743, 7.962, 6.126], [8.22, 0.565, 11.255], [6.683, 7.696, 8.021], [1.787, 5.432, 13.042], [1.351, 7.957, 9.398], [6.881, 10.282, 11.807], [2.709, 5.62, 9.186], [7.82, 4.75, 7.179], [2.595, 2.684, 7.455], [5.491, 1.182, 6.292], [4.124, 2.83, 12.584], [7.4, 6.343, 13.285], [5.857, 0.79, 12.596], [6.116, 9.89, 10.388], [7.615, 5.301, 8.697], [2.109, 6.927, 8.435], [10.08, 1.79, 8.292], [6.506, 6.601, 10.532], [6.416, 6.373, 8.905], [4.412, 10.348, 8.254], [3.906, 3.559, 7.774], [4.159, 0.345, 6.718], [3.279, 0.477, 13.256], [7.286, 9.074, 12.776], [9.396, 4.462, 7.016], [5.836, 4.796, 12.269], [4.194, 1.057, 10.643], [6.806, 7.455, 6.409], [1.114, 6.364, 7.303], [6.284, 1.548, 8.789], [2.072, 2.208, 8.892], [2.573, 7.153, 5.274], [4.028, 4.717, 8.895], [5.128, 5.672, 8.242], [0.048, 3.778, 10.016], [10.225, 7.979, 9.496], [6.64, 1.864, 7.223], [7.368, 5.939, 6.154], [3.167, 5.263, 12.198], [9.584, 0.684, 14.208], [1.644, 4.152, 14.03], [9.761, 0.087, 11.299], [9.496, 8.738, 6.481], [3.752, 9.564, 5.826], [1.523, 3.654, 6.782], [4.322, 1.24, 12.285], [0.525, 2.283, 9.502], [4.49, 4.049, 10.264], [0.493, 5.216, 5.086], [8.451, 4.874, 11.384], [6.892, 3.44, 6.946], [0.508, 5.4, 12.032], [9.544, 8.254, 8.042], [1.056, 6.641, 5.711], [9.843, 6.473, 9.961], [9.871, 9.146, 10.546], [0.284, 1.199, 10.681], [3.296, 7.754, 7.69], [2.926, 1.389, 6.565], [8.011, 1.134, 6.826], [9.09, 10.141, 15.299], [4.353, 4.234, 11.859], [10.473, 7.84, 5.529], [5.292, 7.533, 5.793], [9.605, 1.288, 6.798], [10.063, 10.273, 6.416], [5.246, 0.468, 9.522], [0.107, 3.94, 6.078], [7.954, 8.522, 5.939], [10.096, 2.412, 5.689], [7.111, 5.706, 11.766], [3.018, 0.52, 18.202], [6.394, 8.82, 16.191], [1.903, 4.02, 22.097], [8.623, 0.519, 23.479], [0.797, 3.496, 15.626], [4.621, 7.524, 21.904], [3.376, 0.521, 23.488], [6.037, 2.27, 22.378], [2.934, 6.94, 16.91], [9.742, 4.118, 19.68], [6.78, 9.223, 18.192], [9.874, 4.023, 21.893], [0.811, 5.507, 16.282], [9.872, 0.522, 21.897], [4.672, 2.274, 23.855], [8.122, 0.089, 18.787], [4.622, 0.524, 21.901], [0.79, 5.771, 22.379], [8.366, 1.722, 13.856], [8.126, 7.702, 18.501], [7.526, 2.12, 16.624], [9.871, 7.522, 21.894], [1.902, 7.523, 22.099], [6.472, 3.725, 14.567], [9.92, 2.273, 23.853], [7.48, 9.272, 23.903], [7.48, 5.767, 23.908], [9.782, 0.697, 19.756], [6.037, 9.271, 22.381], [9.656, 7.464, 15.282], [6.053, 4.0, 18.437], [2.229, 2.271, 23.914], [1.835, 5.617, 18.228], [1.216, 7.475, 15.649], [3.307, 2.267, 20.016], [2.23, 9.272, 23.913], [5.799, 9.223, 20.146], [3.374, 7.521, 23.49], [7.152, 0.521, 22.087], [4.622, 4.028, 21.903], [1.902, 0.521, 22.1], [8.464, 5.685, 20.24], [0.789, 2.27, 22.382], [2.212, 2.268, 16.335], [7.114, 5.831, 18.769], [5.744, 5.769, 20.309], [9.921, 9.267, 23.853], [8.626, 7.517, 23.48], [6.959, 2.063, 18.496], [7.479, 2.268, 23.902], [4.331, 0.458, 19.745], [4.368, 7.521, 19.9], [0.788, 9.27, 22.382], [4.463, 4.002, 19.744], [7.152, 4.021, 22.088], [0.57, 2.344, 20.235], [3.258, 5.899, 19.721], [0.243, 9.35, 20.154], [7.149, 7.519, 22.095], [3.374, 4.021, 23.49], [9.921, 5.768, 23.85], [8.625, 4.018, 23.478], [0.639, 5.681, 20.028], [1.836, 9.383, 15.962], [4.672, 5.772, 23.865], [8.558, 2.456, 19.655], [2.229, 5.772, 23.91], [1.958, 2.238, 18.468], [5.556, 7.351, 18.249], [6.985, 6.078, 16.021], [4.674, 9.273, 23.859], [6.035, 5.768, 22.386], [8.677, 4.79, 17.974], [0.333, 1.596, 14.747], [2.251, 0.655, 14.982], [7.91, 8.6, 14.66], [1.623, 9.444, 18.226], [3.135, 4.002, 18.176], [1.783, 6.812, 13.898], [4.897, 7.257, 16.237], [9.078, 5.76, 16.215], [0.7, 7.542, 18.007], [5.764, 2.183, 20.237], [5.647, 0.501, 18.192], [3.182, 9.077, 19.734], [6.319, 5.455, 14.441], [0.439, 0.753, 18.172], [10.15, 10.426, 12.872], [7.851, 2.82, 15.096], [0.589, 3.798, 18.036], [4.751, 6.168, 14.531], [9.274, 3.891, 15.26], [9.82, 7.448, 19.728]]}, "structure_after_r2SCAN": {"cell_angstrom": [10.5, 10.5, 29.0], "elements": "Si Si O O Si O Si O Si Si O O O O O O Si O O Si O O Si O O O O O Si O O O O Si O O Si Si O O Si O Si Si O O Si Si O O O O O O Si O O O O O O O Si O O Si O Si Si O O Si O O O Hf Hf O Hf Hf O Hf Hf O O O O O O Hf O O O O O O O O O Hf Hf O O O Hf Hf O O O Hf O O O O Hf O Hf O O Hf Hf O Hf Hf Hf Hf O O O O O Hf O Hf O O O O O Hf O O O Hf O O In In In O O In In O O O O Ge O O Ge O O O In", "tags": "101011110001111000100001101100000001100111100011101010011100011000010001112212221112122122111221222121121112122221211122121121211122221121211122111111111111111111111", "positions_angstrom": [[10.033, 5.095, 10.781], [3.743, 7.962, 6.126], [8.314, 0.579, 11.155], [6.683, 7.696, 8.021], [1.913, 5.439, 12.902], [1.367, 7.96, 9.399], [6.98, 10.288, 11.687], [2.71, 5.616, 9.189], [7.82, 4.75, 7.179], [2.595, 2.684, 7.455], [5.491, 1.182, 6.292], [4.236, 2.821, 12.557], [7.448, 6.364, 13.275], [6.002, 0.815, 12.501], [6.173, 9.876, 10.312], [7.615, 5.301, 8.697], [2.109, 6.927, 8.435], [10.08, 1.79, 8.292], [6.544, 6.622, 10.529], [6.416, 6.373, 8.905], [4.412, 10.348, 8.254], [3.906, 3.559, 7.774], [4.159, 0.345, 6.718], [3.461, 0.418, 13.199], [7.382, 9.042, 12.601], [9.396, 4.462, 7.016], [5.941, 4.767, 12.222], [4.246, 1.049, 10.618], [6.806, 7.455, 6.409], [1.114, 6.364, 7.303], [6.284, 1.548, 8.789], [2.072, 2.208, 8.892], [2.573, 7.153, 5.274], [4.028, 4.717, 8.895], [5.128, 5.672, 8.242], [0.05, 3.752, 10.002], [10.244, 7.954, 9.468], [6.64, 1.864, 7.223], [7.368, 5.939, 6.154], [3.3, 5.279, 12.083], [9.727, 0.612, 14.116], [1.782, 4.138, 13.854], [9.835, 0.05, 11.24], [9.496, 8.738, 6.481], [3.752, 9.564, 5.826], [1.523, 3.654, 6.782], [4.453, 1.237, 12.236], [0.538, 2.27, 9.492], [4.564, 4.011, 10.218], [0.493, 5.216, 5.086], [8.525, 4.903, 11.399], [6.892, 3.44, 6.946], [0.615, 5.435, 11.927], [9.544, 8.254, 8.042], [1.056, 6.641, 5.711], [9.864, 6.442, 9.892], [9.877, 9.105, 10.516], [0.366, 1.162, 10.657], [3.296, 7.754, 7.69], [2.926, 1.389, 6.565], [8.011, 1.134, 6.826], [9.191, 10.088, 15.205], [4.464, 4.213, 11.808], [10.473, 7.84, 5.529], [5.292, 7.533, 5.793], [9.605, 1.288, 6.798], [10.063, 10.273, 6.416], [5.272, 0.456, 9.494], [0.107, 3.94, 6.078], [7.954, 8.522, 5.939], [10.096, 2.412, 5.689], [7.175, 5.729, 11.745], [3.206, 0.477, 17.937], [6.507, 8.794, 15.924], [2.088, 3.969, 21.813], [8.808, 0.468, 23.195], [0.946, 3.468, 15.444], [4.806, 7.474, 21.619], [3.561, 0.47, 23.204], [6.222, 2.219, 22.094], [3.059, 6.964, 16.735], [9.899, 4.072, 19.403], [6.96, 9.184, 17.929], [10.059, 3.972, 21.608], [0.977, 5.491, 16.06], [10.058, 0.471, 21.612], [4.857, 2.223, 23.571], [8.302, 0.032, 18.549], [4.807, 0.474, 21.616], [0.975, 5.72, 22.094], [8.543, 1.653, 13.673], [8.29, 7.657, 18.199], [7.83, 2.077, 16.421], [10.056, 7.471, 21.609], [2.087, 7.472, 21.814], [6.627, 3.648, 14.446], [10.105, 2.222, 23.568], [7.665, 9.221, 23.618], [7.665, 5.716, 23.623], [9.962, 0.654, 19.481], [6.222, 9.22, 22.096], [9.788, 7.435, 15.042], [6.217, 3.927, 18.157], [2.414, 2.22, 23.63], [2.002, 5.584, 17.999], [1.317, 7.48, 15.461], [3.504, 2.222, 19.756], [2.416, 9.221, 23.629], [5.986, 9.179, 19.864], [3.56, 7.47, 23.206], [7.337, 0.47, 21.803], [4.807, 3.977, 21.619], [2.087, 0.47, 21.816], [8.618, 5.639, 19.927], [0.974, 2.22, 22.098], [2.414, 2.285, 16.118], [7.258, 5.771, 18.425], [5.922, 5.727, 20.008], [10.106, 9.216, 23.569], [8.811, 7.466, 23.195], [7.156, 2.013, 18.248], [7.664, 2.218, 23.617], [4.531, 0.424, 19.468], [4.54, 7.477, 19.629], [0.973, 9.219, 22.097], [4.646, 3.967, 19.47], [7.337, 3.97, 21.804], [0.76, 2.297, 19.96], [3.421, 5.868, 19.482], [0.421, 9.296, 19.882], [7.334, 7.468, 21.811], [3.56, 3.97, 23.205], [10.106, 5.717, 23.566], [8.81, 3.967, 23.193], [0.805, 5.628, 19.766], [1.992, 9.345, 15.785], [4.857, 5.721, 23.58], [8.743, 2.4, 19.415], [2.414, 5.721, 23.625], [2.143, 2.198, 18.233], [5.708, 7.331, 17.977], [7.137, 5.972, 15.981], [4.859, 9.222, 23.575], [6.22, 5.718, 22.102], [8.851, 4.694, 17.7], [0.472, 1.531, 14.64], [2.412, 0.632, 14.88], [8.056, 8.554, 14.44], [1.796, 9.386, 18.019], [3.303, 3.978, 17.937], [1.936, 6.828, 13.735], [4.96, 7.342, 16.003], [9.254, 5.722, 15.975], [0.821, 7.496, 17.762], [5.952, 2.132, 19.968], [5.837, 0.468, 17.908], [3.364, 9.048, 19.493], [6.427, 5.372, 14.419], [0.625, 0.709, 17.905], [10.255, 10.317, 12.794], [8.054, 2.782, 14.883], [0.762, 3.748, 17.764], [4.837, 6.011, 14.498], [9.446, 3.887, 14.965], [9.955, 7.398, 19.456]]}, "run_times": ["melt and quench of 2 cells with the learned potential PET-MAD, 64 runs (165 atoms): 2,403 to 6,592 s each on 4 vCPUs (AMD EPYC, Intel Xeon).", "r²SCAN relaxation, 128 runs (165 atoms): 144 to 1,420 s each on 16 vCPUs (AMD EPYC, Intel Xeon).", "HSE06 single point, 4 runs (165 atoms): 436 to 690 s each on 16 vCPUs (AMD EPYC, Intel Xeon)."]}